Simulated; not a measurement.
{"series": "A metal's adatom takes a ligand from the terrace and desorbs (the metal and its face: Mo on Mo(110); the element that it takes: Cl; its other ligands, which are O atoms: 1; the atoms of that element on the cell's terrace: 4)", "what_changes": "the atoms of that element that it already has", "about": "These values are gathered from the members' own records, and the series may have further members that aren't given here. A pair of members is compared in the methods that have both. The methods disagree on it if two put it in opposite orders, each by more than any stated margin, and it's otherwise too close to tell if one is within that margin. Signs are counted likewise. A percentage is null where the mean size is within the margin. Agreement between methods doesn't show that they're right.", "quantities": [{"quantity": "the reaction energy of the ligand's uptake, to the lowest adsorbed product found, in eV", "methods_and_checks": ["Plane-wave PAW DFT on slabs in the DFT code, with no zero-point terms. A learned potential proposed the structures, r²SCAN+rVV10 converged them, and any other method is a single point on those. This sort of step hasn't been checked against measurements. In a related check of 14 measured bonds of H, O, Cl and I atoms to metals, r²SCAN+rVV10 overbound by a mean 12% (28% in the four with a halogen), where RPBE erred by 5%. RPBE has no dispersion term, so can put a state that dispersion binds, as it does a large adsorbed molecule, far too high. The methods' agreement is therefore also counted without it."], "members": [{"member": "1", "note": "Its own record lists a doubt. One of its adsorbed product's ligands still sits in a hollow of the terrace.", "r²SCAN+rVV10": 0.5, "rev-vdW-DF2": 0.44, "RPBE": 0.34}, {"member": "2", "note": "Its own record lists a doubt. One of its adsorbed product's ligands still sits in a hollow of the terrace.", "r²SCAN+rVV10": 0.35, "rev-vdW-DF2": 0.36}, {"member": "3", "note": "Its own record lists a doubt. It counts from a form of the surface 0.28 eV below the prepared one. One of its adsorbed product's ligands still sits in a hollow of the terrace.", "r²SCAN+rVV10": 0.83, "rev-vdW-DF2": 0.79, "RPBE": 0.71}]}, {"quantity": "the desorption energy of the lowest adsorbed product found, in eV", "methods_and_checks": ["Plane-wave PAW DFT on slabs in the DFT code, with no zero-point terms. A learned potential proposed the structures, r²SCAN+rVV10 converged them, and any other method is a single point on those. This sort of step hasn't been checked against measurements. In a related check of 14 measured bonds of H, O, Cl and I atoms to metals, r²SCAN+rVV10 overbound by a mean 12% (28% in the four with a halogen), where RPBE erred by 5%. RPBE has no dispersion term, so can put a state that dispersion binds, as it does a large adsorbed molecule, far too high. The methods' agreement is therefore also counted without it."], "members": [{"member": "1", "note": "Its own record lists a doubt. One of its adsorbed product's ligands still sits in a hollow of the terrace.", "r²SCAN+rVV10": 5.43, "rev-vdW-DF2": 5.14, "RPBE": 3.17}, {"member": "2", "note": "Its own record lists a doubt. One of its adsorbed product's ligands still sits in a hollow of the terrace.", "r²SCAN+rVV10": 5.78, "rev-vdW-DF2": 5.28, "RPBE": 2.97}, {"member": "3", "note": "Its own record lists a doubt. One of its adsorbed product's ligands still sits in a hollow of the terrace.", "r²SCAN+rVV10": 6.8, "rev-vdW-DF2": 6.03, "RPBE": 3.69}], "agreement": {"margin": 0.03, "all methods but RPBE": {"on_each_member's_sign": {"agree": 3, "disagree": 0}, "on_each_pair's_order": {"agree": 3, "disagree": 0}}, "all methods": {"on_each_member's_sign": {"agree": 3, "disagree": 0}, "on_each_pair's_order": {"agree": 2, "disagree": 1}}, "rev-vdW-DF2 against r²SCAN+rVV10": {"on_each_member's_sign": {"agree": 3, "disagree": 0}, "on_each_pair's_order": {"agree": 3, "disagree": 0}, "mean_difference": -0.52, "mean_absolute_difference_as_percent_of_the_mean_size": 8.7, "mean_absolute_difference_in_changes_between_members_as_percent_of_their_mean_size": 35.0}, "RPBE against r²SCAN+rVV10": {"on_each_member's_sign": {"agree": 3, "disagree": 0}, "on_each_pair's_order": {"agree": 2, "disagree": 1}, "mean_difference": -2.73, "mean_absolute_difference_as_percent_of_the_mean_size": 45.4, "mean_absolute_difference_in_changes_between_members_as_percent_of_their_mean_size": 62.0}}}, {"quantity": "the reaction energy, to the product in the gas, in eV", "methods_and_checks": ["Plane-wave PAW DFT on slabs in the DFT code, with no zero-point terms. A learned potential proposed the structures, r²SCAN+rVV10 converged them, and any other method is a single point on those. This sort of step hasn't been checked against measurements. In a related check of 14 measured bonds of H, O, Cl and I atoms to metals, r²SCAN+rVV10 overbound by a mean 12% (28% in the four with a halogen), where RPBE erred by 5%. RPBE has no dispersion term, so can put a state that dispersion binds, as it does a large adsorbed molecule, far too high. The methods' agreement is therefore also counted without it."], "members": [{"member": "1", "note": "Its own record lists a doubt. One of its adsorbed product's ligands still sits in a hollow of the terrace.", "r²SCAN+rVV10": 5.92, "rev-vdW-DF2": 5.58, "RPBE": 3.51}, {"member": "2", "note": "Its own record lists a doubt. One of its adsorbed product's ligands still sits in a hollow of the terrace.", "r²SCAN+rVV10": 6.13, "rev-vdW-DF2": 5.64, "RPBE": 3.39}, {"member": "3", "note": "Its own record lists a doubt. It counts from a form of the surface 0.28 eV below the prepared one. One of its adsorbed product's ligands still sits in a hollow of the terrace.", "r²SCAN+rVV10": 7.63, "rev-vdW-DF2": 6.82, "RPBE": 4.39}], "agreement": {"margin": 0.03, "all methods but RPBE": {"on_each_member's_sign": {"agree": 3, "disagree": 0}, "on_each_pair's_order": {"agree": 3, "disagree": 0}}, "all methods": {"on_each_member's_sign": {"agree": 3, "disagree": 0}, "on_each_pair's_order": {"agree": 2, "disagree": 1}}, "rev-vdW-DF2 against r²SCAN+rVV10": {"on_each_member's_sign": {"agree": 3, "disagree": 0}, "on_each_pair's_order": {"agree": 3, "disagree": 0}, "mean_difference": -0.547, "mean_absolute_difference_as_percent_of_the_mean_size": 8.3, "mean_absolute_difference_in_changes_between_members_as_percent_of_their_mean_size": 27.5}, "RPBE against r²SCAN+rVV10": {"on_each_member's_sign": {"agree": 3, "disagree": 0}, "on_each_pair's_order": {"agree": 2, "disagree": 1}, "mean_difference": -2.8, "mean_absolute_difference_as_percent_of_the_mean_size": 42.6, "mean_absolute_difference_in_changes_between_members_as_percent_of_their_mean_size": 48.5}}}]}